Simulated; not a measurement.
{"formula": "Nd", "space_group": "Im-3m", "property": "plasma frequency and Fermi velocity", "method": {"name": "r²SCAN", "program": "Our DFT code and BoltzTraP2 26.3.1", "known_error": "In our tests on 28 metals, its plasma frequencies missed the measured ones by 13% in the median and were mostly too high, most of all in the magnets Fe and FeSn, at 1.7 and 2.6 times the measured."}, "notes": ["BoltzTraP2 interpolated the bands from 195 irreducible k-points. The sums over the Fermi surface are at 300 K, without spin–orbit coupling. The plasma frequency is Drude's, unscreened. All electrons are taken to have one mean free path λ, which isn't calculated. Correlations that make electrons heavier are left out.", "These are the figures of the magnetic order that is given, and can change much with that order.", "The remaining notes are on the crystal's structure and ground state.", "A real form can lie above another if it is made at high pressure or temperature. DFT can also misrank two forms, as r²SCAN puts rutile above anatase, and hcp Co above bcc.", "Nd is calculated as trivalent, with its 4f electrons held in the core, so their moment and levels are left out. Its PAW file is pslibrary's, regenerated with an added f projector that was set by agreement with VASP."], "caution": "The crystal's structure or ground state is in some doubt; see the notes after the results.", "structure": {"cell": {"a": 4.154}, "sites": [["Nd", "2a", 0, 0, 0]], "relaxed_in": "r²SCAN", "starting_structure": "a calculated one from the Materials Project"}, "values": {"plasma_frequency_eV": 4.92, "rms_fermi_velocity_1e5_m_per_s": 4.88, "resistivity_times_mean_free_path_1e-16_ohm_m2": 10.7, "spin_polarisation_of_current_percent": 21}, "ground_state": {"method": "r²SCAN", "program": "our DFT code", "energy_above_hull_meV_per_atom": 112, "magnetic_order_without_4f_moments": "ferromagnetic"}, "notes_on_the_results": {"notes": ["The mean plasma frequency is 3.83 eV for the majority spin and 3.09 eV for the minority spin, which add in squares. In these sums the two spins have 0.90 and 0.49 states per eV and atom, with root-mean-square velocities of 4.72 and 5.15 × 10⁵ m/s. With one relaxation time, the current's spin polarisation is 21%, in favour of the majority spin.", "The remaining notes are on the crystal's structure and ground state.", "Another structure of this formula, a measured one (COD 9008526) in space group P6_3/mmc, lies 111 meV per atom below the crystal.", "DFT often gives a metal weak moments, outside its 4f shells, that the real one lacks, so this one's may not be real. In the real crystal, ordered 4f spins can induce such weak moments, and set their order."]}, "run_times": {"this_property": ["Our DFT code, r²SCAN single point with band energies, 3 runs (1 atom, 19×19×19 k-mesh, spin-polarised): from 14 s (bands at 84 k-points) to 16 s (bands at 320 k-points) on 4 vCPUs (AMD EPYC), summing to 44 s.", "BoltzTraP2, band interpolation and Boltzmann transport, 2 runs (1 atom, 6 bands): 14 s (84 irreducible k-points) and 14 s (195 irreducible k-points) on 4 vCPUs (AMD EPYC).", "Together these used 4.8 vCPU-minutes."]}}